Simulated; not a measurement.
{"formula": "CuZn2GaTe4", "space_group": "I-42m", "property": "surface energy and band edges", "of": {"face": "(1 1 0)", "terminations": ["CuGaTe2, with Zn2Te2 at 2.14 Å beneath it as cut", "Zn2Te2, with CuGaTe2 at 2.14 Å beneath it as cut"]}, "method": {"name": "r²SCAN+rVV10 on a slab, with HSE06 for the band edges that are marked so", "program": "dft", "known_error": "In our tests on ten faces, ionisation energies were on average 0.4 eV off in HSE06 and 0.8 in r²SCAN, and up to 1.1 and 1.7 too low (MgO), and seven faces' affinities 0.3 and 0.4 eV off on average, and up to 0.9 and 1.2; the surface energy is untested."}, "notes": ["The cut breaks 3.9 Zn–Te (2.63 Å), 1.9 Cu–Te (2.56 Å) and 1.9 Ga–Te (2.63 Å) bonds per nm², for the two new faces together.", "The slab's two sides differ, so its energy and stress are their means, and any pair of numbers is in the order of the terminations.", "The slab is bare and stoichiometric. A learned potential (PET-OMat) chose its cut and starting positions, from which r²SCAN+rVV10 relaxed it, with its middle held. A reconstruction may have been missed.", "The remaining notes are on the crystal's structure and ground state.", "r²SCAN+rVV10 puts Cu's and Ag's filled d levels too high, so such a compound's gap is typically 0.6 to 1.1 eV too narrow, and can close.", "With spin–orbit coupling a gap in r²SCAN+rVV10 is usually too narrow, so it needn't be nearer the real one than the gap without."], "values": {"mean_surface_energy_J_per_m2": 0.47, "ionisation_energy_eV": [4.99, 5.02], "electron_affinity_eV": [3.8, 3.84], "ionisation_energy_hse06_eV": [5.32, 5.39], "electron_affinity_hse06_eV": [3.56, 3.62], "mean_tensile_surface_stress_averaged_over_directions_N_per_m": 0.3, "outer_atoms_move_out_from_slab_middle_A": [{"Cu": -0.56, "Ga": -0.54, "Te": 0.2}, {"Te": {"least": 0.04, "greatest": 0.37}, "Zn": -0.55}]}, "structure": {"cell": {"a": 6.041, "c": 12.051}, "sites": [["Cu", "2a", 0, 0, 0], ["Zn", "4d", 0, 0.5, 0.25], ["Ga", "2b", 0, 0, 0.5], ["Te", "8i", 0.245, 0.245, 0.1228]], "relaxed_in": "r²SCAN+rVV10", "starting_structure": "a calculated one from the Materials Project", "slab": {"atoms": 40, "thickness_A": 21.4, "surface_cell": {"a": 7.39, "b": 7.39, "gamma": 109.3}}}, "ground_state": {"method": "r²SCAN+rVV10", "program": "dft", "energy_above_hull_meV_per_atom": 5, "magnetic_order": "none"}, "notes_on_the_results": {"notes": ["The values leave out spin–orbit coupling, which takes the crystal's gap from 1.18 to 0.98 eV, and can move both band edges."]}, "run_times": {"this_property": ["The learned potential PET-OMat, first guess at the structure, which DFT may not use (8 atoms): 7 s on 4 vCPUs (AMD EPYC).", "The learned potential PET-OMat, screening and relaxations of candidate slabs, 3 runs (at most 128 atoms): from 61 s (1 face) to 4.5 min (13 faces) on 16 vCPUs (AMD EPYC), summing to 6.7 min.", "r²SCAN+rVV10 single point, 11 runs: from 7 s (8 atoms, 54 k-points) to 2.5 min (40 atoms, 9 k-points, cell with vacuum) on 4 vCPUs, summing to 10 min.", "r²SCAN+rVV10 single point, 2 runs (cell with vacuum): 25 s (32 atoms, 16 k-points) and 2.0 min (64 atoms, 8 k-points) on 16 vCPUs (AMD EPYC).", "r²SCAN+rVV10 relaxation in a fixed cell (24 atoms, 9 k-points, cell with vacuum, 4 steps): 4 s on one H100 GPU.", "r²SCAN+rVV10 relaxation in a fixed cell, 5 runs (cell with vacuum): from 11 s (24 atoms, 9 k-points, 5 steps) to 1.7 min (48 atoms, 6 k-points, 4 steps) on 16 vCPUs, summing to 4.3 min.", "r²SCAN+rVV10 single point with band energies, 3 runs (cell with vacuum): from 29 s (32 atoms, 16 k-points, bands at 16 k-points) to 3.6 min (64 atoms, 8 k-points, bands at 14 k-points) on 16 vCPUs (AMD EPYC), summing to 4.8 min.", "r²SCAN+rVV10 single point with band energies, 2 runs (8 atoms, bands at 1 k-point): 13 s (32 k-points) and 15 s (75 k-points) on 4 vCPUs (Intel Xeon).", "HSE06 single point with band energies (8 atoms, 75 k-points, bands at 3 k-points): 1.8 min on 16 vCPUs (Intel Xeon).", "HSE06 single point, 2 runs (24 atoms, 4 k-points, cell with vacuum): 2.6 to 7.6 min each on 16 vCPUs.", "HSE06 single point (48 atoms, 2 k-points, cell with vacuum): 17 min on 32 vCPUs (AMD EPYC).", "Together these used 18 vCPU-hours and 4 s of an H100.", "These runs were for 3 cuts of its faces together."]}}